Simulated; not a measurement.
{"formula": "CrBrCl2", "space_group": "C2/m", "property": "one free layer's structure and bands, and the energy to peel it off the crystal", "method": {"name": "r²SCAN+U+rVV10 (U = 1 eV on Cr), with HSE06 for the gap that is marked so", "program": "dft", "known_error": "Layers with moments or a Hubbard U are all but untested against measurement, and in our tests of r²SCAN+rVV10 on others its exfoliation energies lay within the wide scatter of measurements for three crystals and 35% under the one measurement for a fourth, the gaps of 11 monolayers were on average a fifth narrower than tunnelling spectra give on a substrate (which itself narrows them), and the ionisation energies of three dichalcogenides were within 0.15 eV of the usual values on a substrate, so that with the narrow gaps their affinities came out 0.4 to 0.6 eV too large, while wide-gap BN's ionisation energy was 1.5 eV too small. Those tests were all without HSE06."}, "notes": ["Here k is in the reciprocal vectors of the layer's cell.", "The layer's gap and levels depend on the Hubbard U, and on the program: in our tests on three such layers, two programs' gaps differed by 0.03 to 0.5 eV.", "The layer's values leave out spin–orbit coupling.", "The free layer keeps the order of spins that it has within the crystal, and no other was tried.", "The shortest contact between the crystal's layers is Cl–Cl.", "The layer was relaxed with about 14 Å of vacuum between its images, keeping its symmetry, and wasn't tested for distortions or unstable vibrations. Its cell is converged to about 0.3% by its stress, with any steps made between relaxations in fixed cells.", "The space group and the ground state are the bulk crystal's, as are the sizes of the errors in the later notes, though their warnings about the method hold for the layer too.", "The remaining notes are on the crystal's structure and ground state.", "In our tests on five chlorides and bromides, the gap in r²SCAN with a U was up to 1.5 eV too narrow.", "r²SCAN+U+rVV10 can choose the wrong magnetic order, or give one to a crystal that really has none."], "caution": "Some of these results are doubtful; see the notes after them.", "structure": {"free_layer": {"layer_group_in_its_standard_setting": "c2/m11", "cell": {"a": 6.014, "b": 6.154, "gamma": 119.25}, "columns": ["element", "x", "y", "height_Å", "moment_within_its_sphere_μB"], "atoms": [["Cr", 0.1698, 0.3395, 0.0, 2.77], ["Cr", 0.8302, 0.6605, 0.0, 2.77], ["Br", 0.8467, 0.0, -1.444, -0.05], ["Br", 0.1533, 0.0, 1.444, -0.05], ["Cl", 0.1424, 0.6415, -1.336, -0.03], ["Cl", 0.5009, 0.3585, -1.336, -0.03], ["Cl", 0.4991, 0.6415, 1.336, -0.03], ["Cl", 0.8576, 0.3585, 1.336, -0.03]], "relaxed_in": "r²SCAN+U+rVV10 (U = 1 eV on Cr)"}, "bulk_crystal": {"cell": {"a": 6.014, "b": 10.738, "c": 6.15, "beta": 107.13}, "sites": [["Cr", "4g", 0, 0.1697, 0], ["Br", "4i", 0.227, 0, 0.2457], ["Cl", "8j", 0.2467, 0.3209, 0.227]], "relaxed_in": "r²SCAN+U+rVV10 (U = 1 eV on Cr)", "starting_structure": "a calculated one, made by putting other elements into a structure from the Materials Project or the Crystallography Open Database and relaxing it with the learned potential PET-OMat"}}, "values": {"exfoliation_energy_meV_per_Å2": 13.3, "exfoliation_energy_meV_per_atom": 54, "layer_band_gap_eV": 2.5, "layer_gap_is_direct": null, "layer_least_direct_gap_within_one_spin_eV": 2.53, "layer_least_direct_gap_at": "k = (0, 0.5)", "layer_band_gap_hse06_eV": 3.62, "layer_ionisation_energy_eV": 7.39, "layer_electron_affinity_eV": 4.88, "layer_magnetic_order": "ferromagnetic", "layer_net_moment_μB_per_formula_unit": 3.0, "layer_thickness_between_outermost_nuclei_Å": 2.89, "layer_strain_when_freed_percent": 0.0, "layer_spacing_in_the_crystal_Å": 5.88, "shortest_contact_between_layers_Å": 3.68}, "ground_state": {"method": "r²SCAN+U+rVV10", "program": "dft", "energy_above_hull_meV_per_atom": 1, "magnetic_order": "ferromagnetic", "kind_of_order_is_decided_in_this_method": false}, "notes_on_the_results": {"notes": ["The layer's gap comes out indirect, with its valence top at k = (0, 0.5) and its conduction bottom at a point near k = (0.22, 0.22), but by under 0.1 eV, too little for the method to settle.", "In HSE06, by the DFT code, at the same positions and without spin–orbit coupling, the layer's gap is 3.62 eV. The crystal's gap in HSE06 is 3.31 eV.", "The remaining notes are on the crystal's structure and ground state.", "The magnetic order is undecided, since the lowest states are too close to rank with confidence.", "The gap depends on the order: in r²SCAN+U+rVV10 and on the same k-points, another state, with opposed spins and no net moment, has a gap that is 0.29 eV wider."]}, "run_times": {"this_property": ["r²SCAN+U+rVV10 single point, 5 runs (8 atoms, spin-polarised): from 19 s (80 k-points) to 24 s (16 k-points, cell with vacuum) on 4 vCPUs (Intel Xeon), summing to 1.9 min.", "r²SCAN+U+rVV10 single point, 4 runs (8 atoms, 80 k-points, spin-polarised): 6 to 16 s each on 16 vCPUs (Intel Xeon), summing to 39 s.", "r²SCAN+U+rVV10 relaxation in a fixed cell, 3 runs (8 atoms, 16 k-points, spin-polarised, cell with vacuum, 4 steps): 6 to 13 s each on 16 vCPUs, summing to 27 s.", "r²SCAN+U+rVV10 single point with band energies, 2 runs (8 atoms, 16 k-points, spin-polarised, cell with vacuum): 17 s (bands at 34 k-points) and 40 s (bands at 62 k-points) on 16 vCPUs (Intel Xeon).", "HSE06 single point with band energies, 2 runs (8 atoms, spin-polarised): 23 s (36 k-points, bands at 2 k-points) and 53 s (12 k-points, bands at 3 k-points, cell with vacuum) on 16 vCPUs (Intel Xeon).", "Together these used 61 vCPU-minutes."]}}